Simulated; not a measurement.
{"formula": "K2CuH3", "space_group": "Cmce", "property": "Bader charges", "method": {"name": "r²SCAN, with Bader's analysis of the density", "program": "our DFT code", "known_error": "In our tests on over 100 crystals, our DFT code's and VASP's mean charges of an element differed by 0.01 e in the median, and by about 0.3 e at most, in perchlorates, where our DFT code's match a calculation with all the electrons."}, "notes": ["Sites are numbered by element in the order of the structure's list, and are given only where an element's atoms differ by 0.05 e or more.", "A Bader charge is not an oxidation state: in a salt it's usually smaller, and in an alloy it also counts how the atoms share the space.", "Our own script averages the atoms' charges, and gives any maximum of the density on a bond between two like atoms of a non-metal or metalloid to those atoms.", "The remaining notes are on the crystal's structure and ground state.", "The gap in r²SCAN is typically 20 to 30% too narrow, by our tests."], "structure": {"cell": {"a": 5.538, "b": 11.252, "c": 12.885}, "sites": [["K", "8f", 0, 0.056, 0.1516], ["K", "8f", 0, 0.1514, 0.5767], ["Cu", "8f", 0, 0.241, 0.3291], ["H", "8e", 0.25, 0.2619, 0.25], ["H", "8f", 0, 0.0994, 0.3649], ["H", "8f", 0, 0.1653, 0.9269]], "relaxed_in": "r²SCAN", "starting_structure": "a calculated one from the Alexandria database"}, "values": {"mean_charges_e": {"K": 0.77, "Cu": 0.15, "H": -0.56}, "charges_of_unlike_sites_e": {"H1": -0.5, "H2": -0.6, "H3": -0.59}, "mean_basin_volumes_Å3": {"K": 22.4, "Cu": 18.5, "H": 12.3}}, "ground_state": {"method": "r²SCAN", "program": "our DFT code", "energy_above_hull_meV_per_atom": 5, "magnetic_order": "none"}, "run_times": {"this_property": ["Our DFT code, r²SCAN single point with Bader charges (24 atoms, 147 k-points): 15 s on 16 vCPUs (Intel Xeon)."]}}